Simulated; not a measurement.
{"formula": "Li4PtGaO6", "space_group": "C2", "property": "relaxed structure and formation energy", "method": {"name": "r²SCAN", "program": "our DFT code", "known_error": "On oxides and halides in our tests, it missed measured formation enthalpies by 0.07 eV per atom and volumes by 1% on average. Its competing phases and elements may have used any of our builds. Put on one zero, their energies agreed within 0.13 meV per atom in nine of ten, but about one magnetic run in fifty ended in another state."}, "notes": ["A learned potential took the relaxation's first steps, and DFT finished it. No distortion of lower symmetry was looked for, except any that an order of spins or orbitals brings, so the crystal may be unstable against one.", "The values with spin–orbit coupling rest on a further run, with no atom moved and the spins started along c. All the others leave it out. In our tests on six compounds, our DFT code and VASP differed by 0.01 eV per atom on average in the coupling's effect on the formation energy.", "The hull is built from a list of measured and predicted phases of these elements, in the same method. Most of those were relaxed by a learned potential and then loosely by DFT, which in a few left the potential's cell as it was.", "In our tests the cohesive energies of 22 transition metals missed by 0.4 eV per atom on average, and a compound carries its elements' errors in proportion.", "The states at the Fermi level are averaged over about 0.1 eV.", "A label such as Li1 counts that element's sites, in the structure's order.", "The formation energy is relative to bcc Li, fcc Pt, α-Ga and O₂ molecules.", "Our list of phases has no other structure of this formula, so none was compared.", "Without a U, r²SCAN can turn an insulating oxide or halide with moments into a metal.", "The magnetic orders were compared without spin–orbit coupling, which is strong on Pt, and can change which is lowest.", "r²SCAN can give a metal moments that are too large, or that the real one lacks, and can choose the wrong order."], "values": {"formation_energy_eV_per_atom": -1.737, "energy_above_hull_meV_per_atom": 4, "cohesive_energy_eV_per_atom": 4.39, "band_gap_eV": 0.0, "states_at_fermi_level_per_eV_per_atom": 0.36, "unenhanced_sommerfeld_coefficient_mJ_per_K2_per_mol_of_atoms": 0.85, "density_g_per_cm3": 6.04, "volume_Å3_per_atom": 8.91, "magnetic_order": "ferromagnetic", "kind_of_order_is_decided_in_this_method": true, "net_moment_μB_per_formula_unit": 1.0, "formation_energy_with_spin_orbit_eV_per_atom": -1.751, "band_gap_with_spin_orbit_eV": 0.0, "states_at_fermi_level_with_spin_orbit_per_eV_per_atom": 0.44, "dimensions_of_bonding": 3, "is_polar": true, "nearest_neighbours_Å": {"Pt–O": 1.98, "Ga–O": 1.99, "Li–O": 2.06}, "neighbours": {"Li1, Li2 and Li3": "6 O at 2.06 to 2.18 Å [LiO₆ octahedron, angles 84 to 97°]", "Li4": "6 O (2 at 2.09, 2 at 2.10 and 2 at 2.11 Å) [LiO₆ octahedron, angles 85 to 95°]", "Pt": "6 O (2 at 1.98, 2 at 1.99 and 2 at 2.00 Å) [PtO₆ octahedron, angles 85 to 93°]", "Ga": "6 O at 1.99 Å [GaO₆ octahedron, angles 84 to 92°]", "O1, O2 and O3": "1 Ga at 1.99 Å, 1 Pt at 1.98 to 2.00 Å and 4 Li at 2.06 to 2.18 Å"}, "shortest_distances_of_other_pairs_Å": {"Li–Li": 2.81, "Li–Pt": 2.91, "Li–Ga": 2.92, "Pt–Ga": 2.94}, "lowest_mixture_of_other_formulas": [{"formula": "Li2PtO3", "space_group": "C2", "share_of_atoms": 0.5, "formation_energy_eV_per_atom": -1.495, "structure_is_from": "the Materials Project"}, {"formula": "LiGaO2", "space_group": "Pna2_1", "share_of_atoms": 0.333, "formation_energy_eV_per_atom": -2.217, "structure_is_from": "the Materials Project"}, {"formula": "Li2O2", "space_group": "P6_3/mmc", "share_of_atoms": 0.167, "formation_energy_eV_per_atom": -1.528, "structure_is_from": "the Materials Project"}], "energy_above_that_mixture_meV_per_atom": 4}, "structure": {"cell": {"a": 5.099, "b": 8.821, "c": 5.055, "beta": 109.93}, "sites": [["Li", "2a", 0, 0, 0], ["Li", "2a", 0, 0.3185, 0], ["Li", "2a", 0, 0.6554, 0], ["Li", "2b", 0, 0.1589, 0.5], ["Pt", "2b", 0, 0.4916, 0.5], ["Ga", "2b", 0, 0.8254, 0.5], ["O", "4c", 0.2278, 0.6588, 0.7336], ["O", "4c", 0.2471, 0.8342, 0.2687], ["O", "4c", 0.2468, 0.4838, 0.269]], "relaxed_in": "r²SCAN", "before_relaxation": {"source": "a calculated one from the Open Quantum Materials Database", "space_group": "C2", "cell": {"a": 5.119, "b": 8.861, "c": 5.08, "beta": 109.96}, "sites": [["Li", "2a", 0, 0, 0], ["Li", "2a", 0, 0.3197, 0], ["Li", "2a", 0, 0.6583, 0], ["Li", "2b", 0, 0.1598, 0.5], ["Pt", "2b", 0, 0.4926, 0.5], ["Ga", "2b", 0, 0.8259, 0.5], ["O", "4c", 0.2304, 0.6598, 0.7362], ["O", "4c", 0.2464, 0.8338, 0.2661], ["O", "4c", 0.2469, 0.4853, 0.2668]]}}, "notes_on_the_results": {"notes": ["Through their 6 O, Li1 to Li3 each share edges with 8 Li, 2 Pt and 2 Ga, and corners with 2 Li (Li–O–Li 174°), 2 Pt and 2 Ga. Through its 6 O, Li4 shares edges with 6 Li, 3 Pt and 3 Ga, and corners with 6 Li (Li–O–Li 174°). Through its 6 O, Pt shares edges with 9 Li and 3 Ga, and corners with 6 Li. Through its 6 O, Ga shares edges with 9 Li and 3 Pt, and corners with 6 Li.", "Its Fermi level lies about 0.3 eV below a gap of about 2.7 eV, with 1 hole between them for every 12 atoms."]}, "run_times": {"relaxation_and_ground_state": ["The learned potential PET-MAD, first guess at the structure, which DFT may not use (12 atoms): 9 s on 4 vCPUs (AMD EPYC).", "Our DFT code, r²SCAN single point, 5 runs (12 atoms): from 12 s (192 k-points, light settings) to 29 s (192 k-points, spin-polarised, light settings) on 4 vCPUs (Intel Xeon), summing to 1.7 min.", "Our DFT code, r²SCAN single point, 10 runs (spin-polarised): from 6 s (24 atoms, 96 k-points, light settings) to 4.2 min (48 atoms, 240 k-points) on 16 vCPUs, summing to 7.8 min.", "Our DFT code, r²SCAN relaxation, 3 runs (spin-polarised): from 13 s (12 atoms, 360 k-points, 6 steps) to 2.2 min (48 atoms, 240 k-points, 8 steps) on 16 vCPUs, summing to 4.5 min.", "Our DFT code, r²SCAN single point with band energies, 3 runs (12 atoms, 960 k-points, spin-polarised): from 15 s (bands at 31 k-points) to 61 s (bands at 631 k-points) on 16 vCPUs, summing to 92 s.", "Our DFT code, r²SCAN single point with density of states (12 atoms, 6×6×6 k-mesh, 12×12×12 k-mesh for the density of states, spin-polarised): 11 s on 16 vCPUs (AMD EPYC).", "Our DFT code, r²SCAN+SOC single point with density of states (12 atoms, 6×6×6 k-mesh, 12×12×12 k-mesh for the density of states): 43 s on 16 vCPUs (AMD EPYC).", "Together these used 4.0 vCPU-hours."]}}